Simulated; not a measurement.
{"formula": "SnPO3F", "space_group": "P2_1/c", "property": "point defect", "of": {"defect": "interstitial H"}, "method": {"name": "HSE06 supercell at one k-point, with the atoms held where r²SCAN+rVV10 left them after a search in PBEsol, and corrected for its size", "program": "VASP 6.6.1, with our DFT code for the band gap and the permittivities, and pydefect 0.10.1 for the correction", "known_error": "Hydrogen's levels were 0.09 eV from measured ones on average in eight semiconductors, though in wide gaps it came out deep where a shallow state is also seen."}, "notes": ["Charges from +1 to −1 were calculated, in a supercell of 96 atoms whose images lie 10.3 Å apart. There, at one mean-value k-point, away from Γ, VASP relaxed twelve defect structures with PBEsol, and then, with r²SCAN+rVV10, the best at each charge that the defect held. A relaxation stops, often at its first step in the second functional, once it is predicted to gain under 4 meV more in the first or 8 meV in the second, and that gain is counted. One that runs out of steps may have up to 50 meV left. The size correction (after Kumagai and Oba) uses a static permittivity of 7.8 to 8.9 by axis.", "Only its likeliest places were calculated, so a lower one may have been missed. Only the nearest neighbours are listed, so longer bonds may be left out.", "The remaining notes are on the crystal's structure and ground state.", "The gap in r²SCAN+rVV10 is typically 20 to 30% too narrow, by our tests."], "caution": "Some of these results are doubtful; see the notes after them.", "structure": {"cell": {"a": 4.623, "b": 12.443, "c": 6.099, "beta": 98.1}, "sites": [["Sn", "4e", 0.0289, 0.1249, 0.2655], ["P", "4e", 0.4029, 0.6483, 0.8419], ["O", "4e", 0.2132, 0.7302, 0.7071], ["O", "4e", 0.2401, 0.5752, 0.9829], ["O", "4e", 0.3138, 0.1948, 0.5387], ["F", "4e", 0.4998, 0.5718, 0.6614]], "relaxed_in": "r²SCAN+rVV10", "starting_structure": "a calculated one from the Materials Project"}, "values": {"host_band_gap_eV": 4.45, "stable_charges": [1, -1], "transition_levels": [{"charges": "+1/-1", "above_valence_band_eV": 2.17, "below_conduction_band_eV": 2.29}]}, "ground_state": {"method": "r²SCAN+rVV10", "program": "our DFT code", "energy_above_hull_meV_per_atom": 0, "magnetic_order": "none"}, "notes_on_the_results": {"notes": ["VASP then ran HSE06 on four of the defect's structures and on the perfect cell, with the atoms held. Those are the states that were stable in r²SCAN or might become so, and the hybrid hasn't tested any other charge. The valence-band top is the perfect cell's highest level, moved by r²SCAN's step from its k-point to the true top, and the gap of 4.5 eV is HSE06's by our DFT code. These values leave out spin–orbit coupling, which narrows the ground state's gap by 0.02 eV.", "As the Fermi level rises through the gap, the defect's charge goes from +1 to −1. (+1/−1) lies 2.17 eV above the valence-band top and 2.29 eV below the conduction-band bottom. It takes more than one electron at once (negative U), and there the charge 0 lies 1.09 eV higher.", "Counting from the valence-band top, the study from r²SCAN+rVV10's energies, in the same gap, has (+1/−1) at 2.00 eV.", "At a charge of +1, it has 1 O at 0.98 Å. At a charge of −1, it has 1 P at 1.38 Å, and one F atom has moved 1.9 Å away from it.", "HSE06 often makes so wide a gap too narrow, by a few tenths of an eV or, in the widest, by over 2 eV, so levels may lie further from one edge or both than is given, and one just inside the true gap may be missed."]}, "run_times": {"this_property": ["Our DFT code, r²SCAN single point (24 atoms, 24 k-points): 14 s on 4 vCPUs (AMD EPYC).", "Our DFT code, r²SCAN single point (24 atoms, 112 k-points): 11 s on 16 vCPUs (AMD EPYC).", "Our DFT code, r²SCAN single point with band energies, 3 runs (24 atoms): from 7 s (24 k-points, bands at 24 k-points) to 13 s (56 k-points, bands at 4 k-points) on 16 vCPUs (AMD EPYC), summing to 33 s.", "Our DFT code, HSE06 single point with band energies (24 atoms, 18 k-points, bands at 1 k-point): 2.1 min on 16 vCPUs (AMD EPYC).", "Our DFT code, r²SCAN DFPT Γ-point phonons, permittivity and Born charges with their ground state (24 atoms, 24 k-points, further k-points of its own for the field's response): 65 s on 16 vCPUs (AMD EPYC).", "pydefect, finite-size charge corrections, 23 runs: 2 to 4 s each on 4 vCPUs, summing to 68 s.", "Its runs, timed or not, include those on the perfect crystal, and the semilocal search for the defect's structures."]}}